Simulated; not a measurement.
{"formula": "CaSc3Pt4", "space_group": "P4/mmm", "property": "orbital make-up of the electronic states", "method": {"name": "r²SCAN, with Löwdin's projections of the states", "program": "our DFT code", "known_error": "In our tests on 61 crystals, our DFT code and VASP agreed within 0.05 eV on a centre and 1 point on a share nine times in ten, but another choice of orbitals often changes a share by 10 to 60% of itself, and typically moves a centre by 0.1 eV, or by 0.3 for an early metal's d and 0.7 for a metal's p."}, "notes": ["Our DFT code projects the states on free atoms' orbitals, made orthogonal by Löwdin's method, and our own script averages over energy, so counts and shares are approximate.", "A shell's centre is the mean energy of the middle 80% of its filled states, over all its element's atoms, and its marks are the means around their 10% and 90% points. Its count includes its share of the bonds, so a formally empty shell has one too.", "Energies are from the Fermi level, and states are counted down to −12 eV, or −17 for Sc 3d. A shell may have gaps between its marks, so its centre is a mean and needn't be a level. Weight in a distant band can pull a mark far out, and the centre too.", "Densities of states are of both spins, and are converged to about 5%, except beside narrow peaks and in dips. Those at the Fermi level are averaged over about 0.1 eV, so beside a steep edge they take in its tail.", "The rest of the states lies in shells that aren't named, such as most elements' outer s, or in no orbital, as between the atoms. Most metals' empty p shells aren't projected on, so their neighbours' counts and shares take in part of that weight.", "The empty d shell of Ca is projected on for the shares, and not for the counts.", "The d shells of Ca and Sc are wide enough to take in part of the neighbours' states, so their weight in the filled states and at the Fermi level can be too high.", "These states are calculated without spin–orbit coupling, which would split Pt 5d."], "caution": "The crystal's structure or ground state is in some doubt; see the notes after the results.", "values": {"filled_shells": {"Sc 3d": {"electrons_per_atom": 1.8, "centre_eV": -2.96, "lower_mark_eV": -5.1, "upper_mark_eV": -0.4}, "Pt 5d": {"electrons_per_atom": 9.1, "centre_eV": -3.58, "lower_mark_eV": -4.7, "upper_mark_eV": -2.2}}, "states_at_the_fermi_level_per_eV_per_atom": 0.48, "mean_states_per_eV_per_atom_in_ranges_from_the_fermi_level": {"−1.5 to 0 eV": 0.39, "−0.3 to 0 eV": 0.49, "0 to 0.3 eV": 0.52, "0 to 1.5 eV": 0.8}, "shares_at_the_fermi_level_percent": {"Sc 3d": 41, "Pt 5d": 22, "Ca 3d": 6, "the rest": 31}, "states_at_the_fermi_level_per_eV_per_atom_of_its_element": {"Ca 3d": 0.24, "Sc 3d": 0.53, "Pt 5d": 0.21}}, "structure": {"cell": {"a": 4.687, "c": 6.686}, "sites": [["Ca", "1a", 0, 0, 0], ["Sc", "1b", 0, 0, 0.5], ["Sc", "1c", 0.5, 0.5, 0], ["Sc", "1d", 0.5, 0.5, 0.5], ["Pt", "4i", 0, 0.5, 0.2671]], "relaxed_in": "r²SCAN", "starting_structure": "a calculated one from the Alexandria database"}, "ground_state": {"method": "r²SCAN", "program": "our DFT code", "energy_above_hull_meV_per_atom": 47, "magnetic_order": "none"}, "notes_on_the_results": {"notes": ["Within 1.5 eV of the Fermi level the density of states, per eV and atom and averaged over about 0.1 eV, is highest (1.35) at the upper end of that range. Within 1.5 eV of the Fermi level it is lowest (0.26) at −0.90 eV.", "The remaining notes are on the crystal's structure and ground state.", "Another structure of this formula, one built by analogy with a form of LiSc₃Pt₄, in space group P4/mmm too but with its atoms arranged differently, lies 47 meV per atom below the crystal."]}, "run_times": {"this_property": ["Our DFT code, r²SCAN single point with density of states, 2 runs (8 atoms, 384 k-points, 1,960-point k-mesh for the density of states): 35 s each on 16 vCPUs (Intel Xeon).", "Of these, the runs added for the analysis of the shells (methods run: r²SCAN) used 9.3 vCPU-minutes.", "Of these, the runs added for the analysis of the Fermi level (methods run: r²SCAN) used 9.3 vCPU-minutes.", "A calculation may also rest on runs that weren't added for it."]}}